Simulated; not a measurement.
{"formula": "V2O5", "space_group": "C2/m", "property": "surface energy and band edges", "of": {"face": "(0 0 1)", "termination": "O, with V at 1.57 Å beneath it as cut"}, "method": {"name": "r²SCAN on a slab, with HSE06 for the band edges that are marked so", "program": "dft", "known_error": "In our tests on ten faces, ionisation energies were on average 0.4 eV off in HSE06 and 0.8 in r²SCAN, and up to 1.1 and 1.7 too low (MgO), and seven faces' affinities 0.3 and 0.4 eV off on average, and up to 0.9 and 1.2; the surface energy is untested."}, "notes": ["Layers, chains or molecules can stay where the learned potential left them, with forces under the limit, so the outer atoms' moves are unsure.", "The cut breaks no bond between nearest neighbours.", "The slab is bare and stoichiometric. A learned potential (PET-OMat) chose its cut and starting positions, from which r²SCAN relaxed it, with its middle held. A reconstruction may have been missed.", "The remaining notes are on the crystal's structure and ground state.", "In our tests on thirteen oxides of pentavalent V, the gap in r²SCAN was from 13% narrower than the measured one to 30% wider, and more often wider."], "caution": "Some of these results are doubtful; see the notes after them.", "values": {"surface_energy_J_per_m2": 0.13, "cleavage_energy_meV_per_A2": 15.7, "ionisation_energy_eV": 8.86, "electron_affinity_eV": 6.83, "ionisation_energy_hse06_eV": 9.61, "electron_affinity_hse06_eV": 6.33, "gap_at_face_eV": 2.04, "tensile_surface_stress_averaged_over_directions_N_per_m": 0.5, "outer_atoms_move_out_from_slab_middle_A": {"O": -0.02}}, "measured": ["Measured on V2O5 (Pmmn): electron affinity 6.46 eV."], "structure": {"cell": {"a": 11.46, "b": 3.545, "c": 4.395, "beta": 90.1}, "sites": [["V", "4i", 0.1483, 0, 0.1108], ["O", "2a", 0, 0, 0], ["O", "4i", 0.1456, 0, 0.4688], ["O", "4i", 0.3186, 0, -0.0035]], "relaxed_in": "r²SCAN", "starting_structure": "a calculated one from the Open Quantum Materials Database", "slab": {"atoms": 42, "thickness_A": 26.4, "surface_cell": {"a": 3.54, "b": 6.0, "gamma": 72.8}}}, "ground_state": {"method": "r²SCAN", "program": "dft", "energy_above_hull_meV_per_atom": 13, "magnetic_order": "none"}, "notes_on_the_results": {"notes": ["The face is weakly bound and r²SCAN lacks long-range dispersion forces, so its surface energy may be too low.", "The remaining notes are on the crystal's structure and ground state.", "The crystal lies 13 meV per atom above another structure of this formula, one from our own calculations in space group P4/n."]}, "run_times": {"this_property": ["The learned potential PET-OMat, first guess at the structure, which DFT may not use (7 atoms): 11 s on 4 vCPUs (AMD EPYC).", "The learned potential PET-OMat, screening and relaxations of candidate slabs, 2 runs (at most 128 atoms): 2.5 min (1 face) and 6.1 min (14 faces) on 16 vCPUs (AMD EPYC).", "r²SCAN relaxation in a fixed cell, 4 runs (cell with vacuum): from 13 s (28 atoms, 15 k-points, 5 steps) to 61 s (56 atoms, 9 k-points, 6 steps) on 16 vCPUs (Intel Xeon), summing to 2.6 min.", "r²SCAN single point, 4 runs (cell with vacuum): from 13 s (35 atoms, 12 k-points) to 33 s (56 atoms, 12 k-points) on 16 vCPUs, summing to 94 s.", "r²SCAN single point, 4 runs: from 9 s (7 atoms, 132 k-points) to 51 s (35 atoms, 6 k-points, cell with vacuum) on 4 vCPUs (Intel Xeon), summing to 1.9 min.", "r²SCAN single point with band energies, 2 runs (cell with vacuum): 70 s (42 atoms, 36 k-points, bands at 47 k-points) and 81 s (56 atoms, 12 k-points, bands at 29 k-points) on 16 vCPUs (Intel Xeon).", "r²SCAN single point with band energies, 2 runs (7 atoms, bands at 1 k-point): 7 s (120 k-points) and 10 s (72 k-points) on 4 vCPUs (Intel Xeon).", "HSE06 single point with band energies (7 atoms, 120 k-points, bands at 3 k-points): 11 s on 16 vCPUs (Intel Xeon).", "HSE06 single point, 2 runs (cell with vacuum): 29 s (35 atoms, 6 k-points) and 70 s (28 atoms, 16 k-points) on 16 vCPUs.", "Together these used 4.7 vCPU-hours.", "These runs were for 2 cuts of its faces together."]}}